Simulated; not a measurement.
{"formula": "Ti3Pt4Sb4", "space_group": "I-42m", "property": "lattice thermal conductivity", "of": {"temperature_K": 600}, "method": {"name": "the phonons' Boltzmann equation with three-phonon, four-phonon and isotope scattering, and wave-like tunnelling between branches, on forces from r²SCAN", "program": "The DFT code, phono3py 4.13 and FourPhonon 1.3, with our own scripts for the force constants", "known_error": "In our test of r²SCAN near 300 K on 44 crystals that are bonded in three dimensions, it lay typically 13% above single crystals' measured values and 50% above polycrystals', and one in ten was off by a factor of 2."}, "notes": ["The crystal is taken as perfectly ordered, and any mixing of its elements on one kind of site, as in a solid solution, would usually lower the conductivity, and greatly if their masses differ widely.", "The conductivity is a mean over directions, for the perfect lattice as it is at 0 K, whether or not that survives to this temperature.", "The force constants were fitted to the forces in 126 randomly displaced supercells, with Born charges found by perturbation theory with r²SCAN.", "The strongest bonds set the cubic forces' share, which says little of a loosely held atom.", "The carriers' medians are weighted by the heat that each mode carries, and that of the free path needn't be the product of the other two. These medians follow whichever modes still carry the heat, so more scattering can raise them.", "Branches are counted from the lowest at each wavevector.", "The phonons' mesh has 810 wavevectors, and a listed mode's share of the heat is that of all its equivalent wavevectors together. The modes nearest Γ also stand for the longer waves that the mesh misses, so their shares, and those of the lowest frequencies, depend on the mesh.", "Tunnelling between branches is in the conductivity, and is left out of the shares of the heat and of the medians.", "An element's sites are numbered in the order in which the structure lists them.", "Wavevectors q are in the reciprocal axes of the conventional cell.", "The values leave out spin–orbit coupling."], "caution": "The crystal's structure or ground state is in some doubt; see the notes after the results.", "values": {"conductivity_W_per_m_K": 6.1, "conductivity_by_axis_W_per_m_K": {"a": 6.2, "b": 6.2, "c": 5.9}, "isotopically_pure_conductivity_W_per_m_K": 6.1, "conductivity_in_100_nm_grains_W_per_m_K": 3.5, "conductivity_by_axis_within_one_100_nm_grain_W_per_m_K": {"a": 3.6, "b": 3.6, "c": 3.2}, "frequency_below_which_heat_is_carried_in_100_nm_grains_cm-1": {"50%": 55, "90%": 97}, "percent_of_heat_by_the_lowest_three_branches_in_100_nm_grains": 74, "lattice_thermal_diffusivity_mm2_per_s": 3.2, "isochoric_heat_capacity_MJ_per_m3_K": 1.91, "heat_carriers": {"median_free_path_nm": 66, "median_speed_km_per_s": 2.2, "median_lifetime_ps": 26, "percent_of_heat_capacity_that_carries_half_the_heat": 1.0}, "frequency_below_which_heat_is_carried_cm-1": {"50%": 45, "90%": 84}, "percent_of_heat_by_frequency_cm-1": {"0 to 20": 9, "20 to 40": 33, "40 to 60": 32, "60 to 80": 14, "80 to 100": 7, "100 to 120": 2, "over 120": 4}, "percent_of_heat_by_branch": {"1": 30, "2": 25, "3": 30, "4": 3, "5": 2, "6": 1, "7 to 33": 9}, "modes_that_carry_the_most_heat": [{"branch": 3, "at": "q = (1/9, 0, 0)", "equivalent_wavevectors": 4, "frequency_cm-1": 25, "speed_km_per_s": 4.2, "lifetime_ps": 100, "percent_of_heat": 5.0}, {"branch": 3, "at": "q = (1/9, 0, 1/5)", "equivalent_wavevectors": 8, "frequency_cm-1": 36, "speed_km_per_s": 4.3, "lifetime_ps": 41, "percent_of_heat": 3.4}, {"branch": 3, "at": "q = (0, 0, 1/5)", "equivalent_wavevectors": 2, "frequency_cm-1": 23, "speed_km_per_s": 4.2, "lifetime_ps": 130, "percent_of_heat": 2.8}, {"branch": 1, "at": "q = (1/9, 0, 0)", "equivalent_wavevectors": 4, "frequency_cm-1": 14, "speed_km_per_s": 2.4, "lifetime_ps": 140, "percent_of_heat": 2.2}, {"branch": 2, "at": "q = (1/9, 0, 1/5)", "equivalent_wavevectors": 8, "frequency_cm-1": 20, "speed_km_per_s": 2.5, "lifetime_ps": 76, "percent_of_heat": 2.1}, {"branch": 2, "at": "q = (1/9, 0, 0)", "equivalent_wavevectors": 4, "frequency_cm-1": 15, "speed_km_per_s": 2.5, "lifetime_ps": 120, "percent_of_heat": 2.1}, {"branch": 1, "at": "q = (1/9, 0, 1/5)", "equivalent_wavevectors": 8, "frequency_cm-1": 16, "speed_km_per_s": 1.9, "lifetime_ps": 110, "percent_of_heat": 1.9}, {"branch": 3, "at": "q = (2/9, 1/9, 1/5)", "equivalent_wavevectors": 16, "frequency_cm-1": 62, "speed_km_per_s": 3.7, "lifetime_ps": 19, "percent_of_heat": 1.9}], "heat_capacity_weighted_anharmonic_linewidth_percent_of_frequency": 0.98, "cubic_forces_at_classical_thermal_displacements_percent_of_harmonic": 21, "four_phonon_percent_of_heat_carrying_phonons_scattering": 7, "tunnelling_percent_of_conductivity": 2}, "structure": {"cell": {"a": 6.207, "c": 12.18}, "sites": [["Ti", "2a", 0, 0, 0], ["Ti", "4d", 0, 0.5, 0.25], ["Pt", "8i", 0.2319, 0.2319, 0.1309], ["Sb", "4c", 0, 0.5, 0], ["Sb", "4e", 0, 0, 0.2684]], "relaxed_in": "r²SCAN", "starting_structure": "a calculated one from the Open Quantum Materials Database"}, "ground_state": {"method": "r²SCAN", "program": "dft", "energy_above_hull_meV_per_atom": 0, "magnetic_order": "none"}, "notes_on_the_results": {"notes": ["The conductivity would be 8% higher without four-phonon scattering, and unchanged in the relaxation-time approximation.", "Our own correction for the longest sound waves, which phono3py's mesh samples poorly, gives 12% of the conductivity.", "The grains' walls are taken to scatter every phonon. The conductivity in grains includes 0.13 W/(m K) of tunnelling, which was calculated again with the walls' scattering added to the modes' widths. The values by axis within one grain include tunnelling.", "By the fitted force constants, the lowest optical mode at Γ is 90 cm⁻¹, with 65% of its kinetic energy on Pt and 35% on Sb (18% on Sb2 and 17% on Sb1); and the lowest mode of the waves that double the cell, at q = (1/2, 0, 1/2), is 54 cm⁻¹, with 58% of its kinetic energy on Pt and 35% on Sb (19% on Sb1 and 16% on Sb2). A mode can be low because its atoms are heavy, so these shares needn't show which atom is held most loosely.", "A separate calculation of its harmonic spectrum, by frozen waves, found no imaginary mode at its own wavevectors.", "The remaining notes are on the crystal's structure and ground state.", "Without spin–orbit coupling, a narrow gap in r²SCAN of a compound of Sb, Te, Hg or Tl can be too wide as well as too narrow."]}, "run_times": {"this_property": ["Drawing of randomly displaced supercells: 1 s on 4 vCPUs (AMD EPYC).", "r²SCAN single point, 102 runs: from 9 s (44 atoms, 9 k-points) to 38 s (55 atoms, 16 k-points) on 16 vCPUs (AMD EPYC), summing to 33 min.", "r²SCAN single point, 28 runs (33 atoms): from 27 s to 48 s (both of those: 12 k-points) on 4 vCPUs (AMD EPYC), summing to 17 min.", "r²SCAN DFPT permittivity and Born charges with their ground state (11 atoms, 5×5×5 k-mesh, further k-points of its own for the field's response): 19 s on 16 vCPUs (AMD EPYC).", "phono3py and FourPhonon, phonon Boltzmann transport with three-phonon scattering and randomly sampled four-phonon processes, after a fit of force constants to given forces (11 atoms, 810 three-phonon q-points): 2.8 min on 16 vCPUs (Intel Xeon).", "Together these used 11 vCPU-hours."]}}